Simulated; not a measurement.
{"formula": "MnRh14Pt", "space_group": "P4/mmm", "property": "magnetic ground state among collinear orders", "method": {"name": "r²SCAN", "program": "dft", "known_error": "On metals of V to Ni other than oxides and halides in our tests, it told rightly whether a magnet has a net moment or is an antiferromagnet in 82 of 96, made strong magnets' net moments 14% too large on average, and gave moments to 13 of 22 that have no magnetic order. Its competing phases and elements may have used any of our builds. Put on one zero, their energies agreed within 0.13 meV per atom in nine of ten, but about one magnetic run in fifty ended in another state."}, "notes": ["The moments are spins alone, and a site's is that within a sphere whose radius is about 0.4 of its atom's shortest bond.", "The values with spin–orbit coupling rest on a further run, with no atom moved and the spins started along c. All the others leave it out.", "Plain r²SCAN's moments in the antiferromagnetic metals that we tested were about right where the measured ones are large, but 1 to 2 μB too high where those are about 2 μB or less. Plain r²SCAN also gives moments, small or large, to many metals that have no magnetic order."], "caution": "Some of these results are doubtful; see the notes after them.", "values": {"magnetic_order": "antiferromagnetic", "kind_of_order_is_decided_in_this_method": true, "net_moment_μB_per_formula_unit": 0.0, "site_moments_μB": {"Mn": [3.83, -3.83]}, "with_spin_orbit": {"sizes_of_spin_moments_μB": {"Mn": 3.82}}, "without_it_on_the_same_k_points": {"sizes_of_spin_moments_μB": {"Mn": 3.83}}, "list_of_orders": [{"order": "the ground state's order (spins opposed in all of the Mn–Mn pairs at 5.38 Å and all at 7.64 Å)", "energy_meV_per_magnetic_atom": -29}, {"order": "spins opposed in half of the Mn–Mn pairs at 5.38 Å and all at 7.64 Å", "energy_meV_per_magnetic_atom": -18.5}, {"order": "spins opposed in half of the Mn–Mn pairs at 5.38 Å and none at 7.64 Å", "energy_meV_per_magnetic_atom": -11.2}, {"order": "spins opposed in all of the Mn–Mn pairs at 5.38 Å and none at 7.64 Å", "energy_meV_per_magnetic_atom": -9.3}, {"order": "parallel spins", "energy_meV_per_magnetic_atom": 0}]}, "structure": {"cell": {"a": 5.386, "c": 7.627}, "sites": [["Mn", "1a", 0, 0, 0], ["Rh", "1b", 0, 0, 0.5], ["Rh", "1d", 0.5, 0.5, 0.5], ["Rh", "2e", 0, 0.5, 0.5], ["Rh", "2f", 0, 0.5, 0], ["Rh", "8r", 0.249, 0.249, 0.2525], ["Pt", "1c", 0.5, 0.5, 0]], "relaxed_in": "r²SCAN", "starting_structure": "a calculated one from the Alexandria database"}, "ground_state": {"method": "r²SCAN", "program": "dft", "energy_above_hull_meV_per_atom": 31}, "notes_on_the_results": {"notes": ["By their coarse meshes of k-points, the list's energies can be several meV off.", "Spins are opposed in all of the Mn–Mn pairs at 5.39 Å and in 1/3 at 7.62 Å. The spins form alternating (111) layers, 3.4 Å apart.", "This is the lowest state found from seven collinear starts. The list's distances and energies, per Mn, are from rougher runs with fewer k-points, on the structure relaxed from parallel spins. With the two compared states relaxed and with the full k-points, this state lies 24 meV per Mn below the state whose large Mn spins are parallel. The list leaves out further states, from +12.9 up."]}}